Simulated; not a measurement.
{"formula": "La3MnC3", "space_group": "Cmcm", "property": "electric field gradients and quadrupole couplings", "method": {"name": "r²SCAN", "program": "dft", "known_error": "In our tests on 74 crystals, none a known magnet or with a U, 83 quadrupole couplings lay typically 10% from the measured ones, but small ones can be far off, and in four salts with nearly degenerate d orbitals Fe's Mössbauer splittings were mostly 1.6 to 3 times too large."}, "notes": ["The gradients are for atoms at rest. Vzz is the tensor's principal value of largest size. A coupling is the size of eQVzz/h, for the isotope's tabulated quadrupole moment Q (Stone, IAEA, INDC(NDS)-0833, 2021). A site's number counts its element's sites in the structure's order.", "The gradients are those of the magnetic state, whose order, uneven filling of the orbitals or slight distortion can give a site a gradient or an asymmetry that the structure's symmetry forbids. Where it makes a site's atoms differ, the largest is given. An NQR line leaves out the hyperfine field of that order, which would split it.", "The remaining notes are on the crystal's structure and ground state.", "r²SCAN can give a metal moments that are too large, or that the real one lacks, and can choose the wrong order."], "caution": "Some of these results are doubtful; see the notes after them.", "values": {"sites": {"La1": {"Vzz_1e21_V_per_m2": 23.0, "asymmetry": 0.57, "isotope": "139La", "quadrupole_coupling_size_MHz": 115, "highest_NQR_line_MHz": 23.7}, "La2": {"Vzz_1e21_V_per_m2": 19.9, "asymmetry": 0.43, "isotope": "139La", "quadrupole_coupling_size_MHz": 99.0, "highest_NQR_line_MHz": 20.8}, "Mn": {"Vzz_1e21_V_per_m2": 6.53, "asymmetry": 0.69, "Vzz_axis": "along c", "isotope": "55Mn", "quadrupole_coupling_size_MHz": 52.1, "highest_NQR_line_MHz": 14.5}, "C1": {"Vzz_1e21_V_per_m2": -1.26, "asymmetry": 0.86}, "C2": {"Vzz_1e21_V_per_m2": -2.34, "asymmetry": 0.38}}}, "structure": {"cell": {"a": 8.798, "b": 10.766, "c": 5.532}, "sites": [["La", "4c", 0, 0.1105, 0.25], ["La", "8g", 0.2035, 0.378, 0.25], ["Mn", "4c", 0, 0.7018, 0.25], ["C", "4c", 0, 0.8734, 0.25], ["C", "8g", 0.1851, 0.6339, 0.25]], "relaxed_in": "r²SCAN", "starting_structure": "a guess, made by putting other elements into a known structure and scaling its cell"}, "ground_state": {"method": "r²SCAN", "program": "dft", "energy_above_hull_meV_per_atom": 94, "magnetic_order": "antiferromagnetic"}, "notes_on_the_results": {"notes": ["By Löwdin's projections, Mn's d orbitals hold 5.68 electrons, and dxy + dx²−y² − (dxz + dyz)/2 − dz² is −0.33, with z along the axis of Vzz. These counts move charge from anions to cations, so they compare only between sites with like neighbours, and to about 0.03 electron. A positive imbalance makes Vzz more positive, but uneven p orbitals, which aren't counted, often outweigh it.", "At La1, La2, C1 and C2, a coarser mesh of k-points may change the gradient by up to a quarter, or by 0.04 × 10²¹ V/m² where it is small.", "Where the asymmetry is near 1, Vzz's sign and axis say little."]}, "run_times": {"this_property": ["r²SCAN single point with electric field gradients, 2 runs (14 atoms, spin-polarised): 92 s (360 k-points) and 2.4 min (720 k-points) on 16 vCPUs (AMD EPYC).", "r²SCAN single point (14 atoms, 360 k-points, spin-polarised): 1.8 min on 16 vCPUs (AMD EPYC).", "Together these used 92 vCPU-minutes."]}}